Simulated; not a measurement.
{"formula": "NaPuF5", "space_group": "P-1", "property": "relaxed structure and formation energy", "method": {"name": "r²SCAN", "program": "dft", "known_error": "On compounds of Pa to Cm in our tests, with or without rVV10, it missed over 50 measured formation enthalpies by 0.07 to 0.08 eV per atom and 147 volumes by 2.2% on average."}, "notes": ["A learned potential took the relaxation's first steps, and DFT finished it. No distortion of lower symmetry was looked for, except any that an order of spins or orbitals brings, so the crystal may be unstable against one.", "The hull is built from a list of measured and predicted phases of these elements, in the same method. Most of those were relaxed by a learned potential and then loosely by DFT, which in a few left the potential's cell as it was.", "In our tests the cohesive energies of Th to Cm missed by up to 1 eV per atom.", "The density takes Pu's mass number as 244.", "A label such as Pu1 counts that element's sites, in the structure's order.", "The formation energy is relative to bcc Na, distorted δ-Pu (not its usual form, antiferromagnetic in r²SCAN, unlike the real metal) and F₂ molecules.", "Our list of phases has no other structure of this formula, so none was compared.", "A partly filled 5f shell has several states in r²SCAN, and a calculation can end in one that is up to 0.1 eV per atom above the lowest, with another gap and another ranking of the magnetic orders.", "The moments on plutonium are the spins alone, without the orbital moment, which opposes the spin and is usually as large or larger. The real moments on plutonium, and their order, may be quite different, or they may vanish.", "Plutonium has no stable isotope, so this crystal is radioactive.", "r²SCAN can choose the wrong magnetic order, or give one to a crystal that really has none."], "caution": "Some of these results are doubtful; see the notes after them.", "structure": {"cell": {"a": 3.973, "b": 5.448, "c": 10.211, "alpha": 117.39, "beta": 93.57, "gamma": 91.23}, "sites": [["Na", "2i", 0.5603, 0.1942, 0.7209], ["Pu", "1a", 0, 0, 0], ["Pu", "1g", 0, 0.5, 0.5], ["F", "2i", -0.0047, 0.8495, 0.7385], ["F", "2i", 0.0493, 0.2758, 0.6256], ["F", "2i", 0.487, 0.9064, 0.0879], ["F", "2i", 0.1301, 0.4275, 0.1075], ["F", "2i", 0.4937, 0.7473, 0.5413]], "relaxed_in": "r²SCAN", "before_relaxation": {"source": "a calculated one from the Alexandria database", "space_group": "P-1", "cell": {"a": 5.909, "b": 6.138, "c": 8.316, "alpha": 107.47, "beta": 96.88, "gamma": 106.29}, "sites": [["Na", "2i", 0.4954, 0.2925, 0.7884], ["Pu", "1a", 0, 0, 0], ["Pu", "1g", 0, 0.5, 0.5], ["F", "2i", 0.0865, 0.8317, 0.7429], ["F", "2i", 0.181, 0.344, 0.6429], ["F", "2i", 0.2608, 0.8908, 0.1206], ["F", "2i", 0.2842, 0.3216, 0.0217], ["F", "2i", 0.3206, 0.663, 0.4323]]}}, "values": {"formation_energy_eV_per_atom": -3.626, "energy_above_hull_meV_per_atom": 58, "cohesive_energy_eV_per_atom": 4.87, "band_gap_eV": 1.18, "gap_is_direct": false, "least_direct_gap_eV": 1.33, "density_g_per_cm3": 6.15, "volume_Å3_per_atom": 13.97, "magnetic_order": "ferromagnetic", "kind_of_order_is_decided_in_this_method": false, "net_moment_μB_per_formula_unit": 4.0, "dimensions_of_bonding": 3, "is_polar": false, "nearest_neighbours_Å": {"Pu–F": 2.1, "Na–F": 2.27}, "neighbours": {"Na": "8 F (5 at 2.27 to 2.35 and 3 at 2.64 to 2.96 Å) [1 more F at 3.51 Å]", "Pu1 and Pu2": "8 F at 2.10 to 2.41 Å", "F1": "2 Pu at 2.30 and 2.40 Å and 2 Na at 2.64 and 2.96 Å", "F2": "1 Pu at 2.14 Å and 2 Na at 2.34 and 2.35 Å", "F3": "2 Pu at 2.25 and 2.41 Å and 1 Na at 2.27 Å", "F4": "1 Pu at 2.10 Å and 1 Na at 2.27 Å", "F5": "2 Pu at 2.26 and 2.40 Å and 2 Na at 2.27 and 2.83 Å"}, "shortest_distances_of_other_pairs_Å": {"Na–Pu": 3.81, "Na–Na": 3.97, "Pu–Pu": 3.97}, "lowest_mixture_of_other_formulas": [{"formula": "NaPu2F9", "space_group": "Cc", "share_of_atoms": 0.571, "formation_energy_eV_per_atom": -3.781, "structure_is_by_analogy": true}, {"formula": "Na2PuF6", "space_group": "P-3", "share_of_atoms": 0.429, "formation_energy_eV_per_atom": -3.555, "structure_is_by_analogy": true}], "energy_above_that_mixture_meV_per_atom": 58}, "notes_on_the_results": {"notes": ["The crystal's relaxation moved far from the starting structure.", "Through its 8 F, Na shares edges with 3 Na and 6 Pu, and a corner with 1 Pu. Through its 8 F, Pu1 shares edges with 4 Na and 2 Pu, and corners with 2 Na and 2 Pu. Through its 8 F, Pu2 shares edges with 8 Na and 2 Pu, and corners with 2 Pu.", "The magnetic order is undecided, since the states that were compared may fill their orbitals differently.", "The band gap is indirect, from Γ to the zone-boundary point k = (0.5, 0, −0.5). Both edges of the gap belong to the majority spin. The least direct gap within one spin lies at the zone-boundary point k = (0.5, 0, 0). r²SCAN puts the filled 5f levels of plutonium too high and the empty ones too low, so the real gap may be much wider than r²SCAN's, as it was by 1.5 to 2 eV in our tests of three dioxides. Here k is in the reciprocal axes of the conventional cell.", "Its bands and formation energy have no values with spin–orbit coupling, since the further runs for that didn't find the crystal's gap again, even without the coupling. In r²SCAN their gaps are 1.12 eV with it and 1.26 eV without it, on their own k-mesh."]}, "run_times": {"relaxation_and_ground_state": ["The learned potential PET-OMat, first guess at the structure, which DFT may not use (14 atoms): 10 s on 4 vCPUs (Intel Xeon).", "r²SCAN single point, 22 runs (spin-polarised): from 59 s (28 atoms, 24 k-points, light settings) to 7.7 min (28 atoms, 60 k-points, light settings) on 16 vCPUs, summing to 68 min.", "r²SCAN single point, 4 runs (14 atoms, 48 k-points, spin-polarised, light settings): 23 s to 2.9 min each on 4 vCPUs, summing to 6.2 min.", "r²SCAN relaxation, unconverged (14 atoms, 45 k-points, spin-polarised, 40 steps): 13 min on 16 vCPUs (Intel Xeon).", "r²SCAN relaxation, 8 runs (spin-polarised): from 78 s (14 atoms, 48 k-points, 3 steps) to 24 min (28 atoms, 24 k-points, 14 steps) on 16 vCPUs, summing to 70 min.", "r²SCAN relaxation (28 atoms, 100 k-points, spin-polarised, 2 steps): 5.9 min on 32 vCPUs (Intel Xeon).", "r²SCAN single point with band energies, 2 runs (14 atoms, 200 k-points, spin-polarised): 1.9 min (bands at 180 k-points) and 2.2 min (bands at 30 k-points) on 16 vCPUs (Intel Xeon).", "r²SCAN single point with band energies (14 atoms, 36 k-points, bands at 15 k-points, spin-polarised): 2.0 min on 4 vCPUs (Intel Xeon).", "r²SCAN+SOC single point with band energies (14 atoms, 36 k-points, bands at 15 k-points): 2.7 min on 16 vCPUs (Intel Xeon).", "Together these used 46 vCPU-hours."]}}